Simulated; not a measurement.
{"formula": "Ag4Au4Sn", "space_group": "I4/mmm", "property": "optical response and colour of a metal", "method": {"name": "r²SCAN", "program": "dft", "known_error": "In our tests on 21 metals, its reflectance near 633 nm missed the measured one by 4 percentage points in the median, but by 19 to 28 in copper, TiN and AuAl₂, and in an earlier test by 38 in VN."}, "notes": ["The spectrum is that of independent particles, without local fields or spin–orbit coupling. The free electrons' damping isn't calculated, but taken as 0.1 eV. The transitions between bands are smeared by 0.1 eV, and their lifetimes, which would smooth peaks and dips, are left out.", "A reflectance is a flat surface's at normal incidence, and the colour is that of its mirror reflection in daylight. They and ε are means over polarisations. The film is free-standing and has that mean ε, and the sunlight is AM1.5G. The sphere is far smaller than the wavelength, and a value for a range is a mean over photon energy.", "r²SCAN puts the filled d bands of Ag and Au too high, so any transitions from them begin too low, in a true metal by some tenths of an eV.", "The lowest plasmon is taken as the first energy at which ε₁ rises through zero with an ε₂ under 2, or under 5 if that zero is sharp."], "values": {"unscreened_plasma_energy_of_free_electrons_eV": 6.83, "least_unscreened_plasma_energy_over_polarisations_eV": 6.77, "polarisation_of_plasmon_and_onset": "none, as they are those of the mean ε", "lowest_plasmon_eV": null, "interband_onset_eV": null, "reflectance_percent": {"450 nm": 61, "550 nm": 74, "633 nm": 81, "650 nm": 82}, "permittivity_at_633_nm": {"ε1": -17, "ε2": 9.2}, "interband_ε2": {"0.5 eV": 83, "0.75 eV": 67, "1 eV": 37, "1.25 eV": 29, "1.5 eV": 18, "2 eV": 8.5, "3 eV": 6.2, "5 eV": 4.2}, "plasmonic_quality_−ε1/ε2_at_633_nm": 1.8, "colour_CIELAB": {"L*": 89, "a*": 0, "b*": 11, "C*": 11}, "sunlight_absorbed_by_an_opaque_piece_percent": 22, "daylight_through_a_10_nm_film_percent": 37, "width_of_hyperbolic_range_eV": 0.0, "absorption_of_a_small_sphere_in_water_um2_per_um3": {"400 to 700 nm": 26, "700 to 1350 nm": 2.1}, "mean_interband_ε2_from_800_to_2500_nm": 44}, "structure": {"cell": {"a": 8.686, "c": 4.294}, "sites": [["Ag", "8h", 0.3313, 0.3313, 0], ["Au", "8i", 0.3336, 0, 0], ["Sn", "2a", 0, 0, 0]], "relaxed_in": "r²SCAN", "starting_structure": "a calculated one from the Alexandria database"}, "ground_state": {"method": "r²SCAN", "program": "dft", "energy_above_hull_meV_per_atom": 47, "magnetic_order": "none"}, "notes_on_the_results": {"notes": ["The free electrons' plasma energy is 6.83 eV (6.8 across c and 6.9 along c). The mean ε₁ first rises through zero at 7.73 eV, but with an ε₂ of 2.9 that is too damped to count as a plasmon. With such a loss a zero counts only if its width is under a fifth of its energy, and this one's width is more than that energy. The mean ε has no plasmon up to 23 eV.", "The mean ε₂ of the transitions between bands is already over 1 at 0.3 eV, the lowest energy that is looked at, so no onset is given.", "The absorption of a small sphere of it in water has no strong, clear peak between 0.5 and 5 eV, but rises to 91 μm² per μm³ by 5 eV. The sphere's plasmon needs ε₁ near −3.5 and a small ε₂.", "From 7.48 eV to 8 eV, the highest that is looked at, ε₁ is negative for one polarisation and positive for another. But to count as hyperbolic it has to be larger in size than ε₂ in both, and no such range is 0.05 eV wide. Within that stretch it comes nearest at 7.66 eV, where ε is −0.19 + 2.9i across c and 0.19 + 2.9i along c.", "The remaining notes are on the crystal's structure and ground state.", "Another structure of this formula, one from Alexandria in space group I4/mmm too but with its atoms arranged differently, lies 8 meV per atom below the crystal."]}, "run_times": {"this_property": ["r²SCAN single point with independent-particle optics (9 atoms, 360 k-points, 133 bands, k·p interpolation between the k-points): 1.9 min on 4 vCPUs (Intel Xeon)."]}}